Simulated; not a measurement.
{"formula": "YAgSe2", "space_group": "P2_12_12_1", "property": "point defect", "of": {"defect": "interstitial Ag"}, "method": {"name": "HSE06 supercell at one k-point, with the atoms held where r²SCAN left them after a search in PBEsol, and corrected for its size", "program": "VASP 6.6.1, with our DFT code for the band gap and the permittivities, and pydefect 0.10.1 for the correction"}, "notes": ["Charges from +3 to −1 were calculated, in a supercell of 64 atoms whose images lie 10.9 Å apart. There, at one mean-value k-point, away from Γ, VASP relaxed twelve defect structures with PBEsol, and then, with r²SCAN, the best at each charge that the defect held. A relaxation stops, often at its first step in the second functional, once it is predicted to gain under 4 meV more in the first or 8 meV in the second, and that gain is counted. One that runs out of steps may have up to 50 meV left. The size correction (after Kumagai and Oba) uses a static permittivity of 14.6 to 17.3 by axis.", "Where Ag has a partly filled d or f shell, its levels are less sure, since its structures and spins come from semilocal functionals, and a hybrid too can misplace such a shell.", "Only its likeliest places were calculated, so a lower one may have been missed. Only the nearest neighbours are listed, so longer bonds may be left out.", "A shallow level's depth isn't the hybrid's own, since the model takes its mass and permittivity from the study in r²SCAN.", "The remaining notes are on the crystal's structure and ground state.", "A real form can lie above another if it is made at high pressure or temperature. DFT can also misrank two forms, as r²SCAN puts rutile above anatase, and hcp Co above bcc.", "r²SCAN puts Cu's and Ag's filled d levels too high, so such a compound's gap is typically 0.6 to 1.1 eV too narrow, and can close."], "values": {"host_band_gap_eV": 2.06, "stable_charges": [1, 0], "transition_levels": [{"charges": "+1/0", "above_valence_band_eV": 2.01, "below_conduction_band_eV": 0.05, "kind": "shallow donor"}]}, "structure": {"cell": {"a": 4.243, "b": 6.821, "c": 13.787}, "sites": [["Ag", "4a", 0.005, 0.2051, 0.3743], ["Y", "4a", 0.2302, 0.7055, 0.3725], ["Se", "4a", 0.2305, 0.5905, 0.7262], ["Se", "4a", 0.2349, 0.991, 0.5258]], "relaxed_in": "r²SCAN", "starting_structure": "a calculated one from the Materials Project"}, "ground_state": {"method": "r²SCAN", "program": "our DFT code", "energy_above_hull_meV_per_atom": 10, "magnetic_order": "none"}, "notes_on_the_results": {"notes": ["VASP then ran HSE06 on three of the defect's structures and on the perfect cell, with the atoms held. Those are the states that were stable in r²SCAN or might become so, with any other spin that lay lowest in PBEsol but that neither of the two could hold, and the hybrid hasn't tested any other charge. The valence-band top is the perfect cell's highest level, moved by r²SCAN's step from its k-point to the true top, and the gap of 2.1 eV is HSE06's by our DFT code.", "As the Fermi level rises through the gap, the defect's charge goes from +1 to 0. (+1/0) is shallow: no deeper state of its electron was found, and a hydrogen-like model with a calculated band mass of 0.96 free-electron masses binds it by roughly 0.05 eV. No negative state was found to be stable in the gap (though the crossing (+1/−1) lies only 0.15 eV inside the conduction band).", "Counting from the valence-band top, the study from r²SCAN's energies, in the same gap, has (+1/0) shallow, about 0.05 eV from the conduction-band bottom by a hydrogen-like model.", "At a charge of +1, it has 4 Se at 2.66 to 2.83 Å and 3 Ag at 2.89 to 3.10 Å, and one Ag atom has moved 1.5 Å away from it.", "The remaining notes are on the crystal's structure and ground state.", "The crystal lies 10 meV per atom above another structure of this formula, one built by analogy with a form of YAgTe₂, in space group P-42_1m."], "on_the_method": {"known_error": "This sort of defect wasn't checked systematically, but donors' levels deeper than 0.1 eV were 0.3 eV from measured ones on average, and anion vacancies' 0.5 eV."}}, "run_times": {"this_property": ["Our DFT code, r²SCAN single point (16 atoms, 24 k-points): 18 s on 4 vCPUs (AMD EPYC).", "Our DFT code, HSE06 single point with band energies (16 atoms, 24 k-points, bands at 2 k-points): 3.4 min on 16 vCPUs (AMD EPYC).", "Our DFT code, r²SCAN single point with band energies (16 atoms, 64 k-points, bands at 4 k-points): 32 s on 4 vCPUs (AMD EPYC).", "Our DFT code, r²SCAN DFPT Γ-point phonons, permittivity and Born charges with their ground state (16 atoms, 48 k-points, further k-points of its own for the field's response): 3.0 min on 16 vCPUs (AMD EPYC).", "pydefect, finite-size charge corrections, 13 runs: 2 to 3 s each on 4 vCPUs (AMD EPYC), summing to 31 s.", "Its runs, timed or not, include those on the perfect crystal, and the semilocal search for the defect's structures."]}}